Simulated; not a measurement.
{"formula": "Ca3Mg7Cu4", "space_group": "C2/m", "property": "relaxed structure and formation energy", "method": {"name": "r²SCAN", "program": "dft", "known_error": "On alloys and other crystals with few anions or none in our tests, it missed measured formation enthalpies by 0.05 eV per atom and volumes by 1.5% on average. Its competing phases and elements may have used any of our builds. Put on one zero, their energies agreed within 0.13 meV per atom in nine of ten, but about one magnetic run in fifty ended in another state."}, "notes": ["A learned potential took the relaxation's first steps, and DFT finished it. No distortion of lower symmetry was looked for, except any that an order of spins or orbitals brings, so the crystal may be unstable against one.", "The hull is built from a list of measured and predicted phases of these elements, in the same method. Most of those were relaxed by a learned potential and then loosely by DFT, which in a few left the potential's cell as it was.", "In our tests the cohesive energies of 22 transition metals missed by 0.4 eV per atom on average, and a compound carries its elements' errors in proportion.", "The states at the Fermi level are averaged over about 0.1 eV.", "A label such as Ca1 counts that element's sites, in the structure's order.", "The formation energy is relative to fcc Ca, hcp Mg and fcc Cu.", "Our list of phases has no other structure of this formula, so none was compared."], "structure": {"cell": {"a": 16.503, "b": 4.314, "c": 10.371, "beta": 123.98}, "sites": [["Ca", "2a", 0, 0, 0], ["Ca", "4i", 0.3087, 0, 0.2957], ["Mg", "2c", 0, 0, 0.5], ["Mg", "4i", 0.1676, 0, 0.4273], ["Mg", "4i", 0.3174, 0, 0.9813], ["Mg", "4i", 0.4895, 0, 0.7121], ["Cu", "4i", 0.1124, 0, 0.8221], ["Cu", "4i", 0.334, 0, 0.732]], "relaxed_in": "r²SCAN", "before_relaxation": {"source": "a calculated one from the Alexandria database", "space_group": "C2/m", "cell": {"a": 16.314, "b": 4.457, "c": 10.344, "beta": 124.38}, "sites": [["Ca", "2a", 0, 0, 0], ["Ca", "4i", 0.3079, 0, 0.2952], ["Mg", "2c", 0, 0, 0.5], ["Mg", "4i", 0.166, 0, 0.425], ["Mg", "4i", 0.3171, 0, 0.9804], ["Mg", "4i", 0.4891, 0, 0.7095], ["Cu", "4i", 0.111, 0, 0.8229], ["Cu", "4i", 0.333, 0, 0.7304]]}}, "values": {"formation_energy_eV_per_atom": -0.072, "energy_above_hull_meV_per_atom": 57, "cohesive_energy_eV_per_atom": 2.49, "band_gap_eV": 0.0, "states_at_fermi_level_per_eV_per_atom": 0.48, "unenhanced_sommerfeld_coefficient_mJ_per_K2_per_mol_of_atoms": 1.12, "density_g_per_cm3": 2.95, "volume_Å3_per_atom": 21.87, "magnetic_order": "none", "dimensions_of_bonding": 3, "is_polar": false, "nearest_neighbours_Å": {"Mg–Cu": 2.69, "Ca–Cu": 3.09}, "neighbours": {"Ca1": "6 Cu (2 at 3.27 and 4 at 3.37 Å) and 10 Mg (4 at 3.61, 4 at 3.62 and 2 at 3.69 Å)", "Ca2": "4 Cu (2 at 3.09 and 2 at 3.10 Å) and 10 Mg at 3.25 to 3.63 Å", "Mg1": "2 Cu at 2.77 Å (180° apart), 6 Mg (4 at 3.15 and 2 at 3.25 Å) and 4 Ca at 3.41 Å [cuboctahedron]", "Mg2 and Mg4": "3 Cu at 2.69 to 2.80 Å, 5 Mg at 2.99 to 3.25 Å and 4 Ca at 3.29 to 3.69 Å", "Mg3": "4 Cu (2 at 2.74, 1 at 2.75 and 1 at 2.82 Å), 3 Mg (1 at 2.99 and 2 at 3.27 Å) and 5 Ca (2 at 3.25, 1 at 3.34 and 2 at 3.62 Å)", "Cu1": "6 Mg (4 at 2.74, 1 at 2.77 and 1 at 2.82 Å) and 3 Ca (2 at 3.10 and 1 at 3.27 Å)", "Cu2": "5 Mg at 2.69 to 2.80 Å and 4 Ca (2 at 3.09 and 2 at 3.37 Å)"}, "lowest_mixture_of_other_formulas": [{"formula": "CaMg2", "space_group": "P6_3/mmc", "share_of_atoms": 0.595, "formation_energy_eV_per_atom": -0.131, "structure_is_from": "the Materials Project"}, {"formula": "MgCu2", "space_group": "Fd-3m", "share_of_atoms": 0.214, "formation_energy_eV_per_atom": -0.126, "structure_is_from": "the Materials Project"}, {"formula": "CaMg2Cu9", "space_group": "P6_3/mmc", "share_of_atoms": 0.191, "formation_energy_eV_per_atom": -0.123, "structure_is_from": "OQMD"}], "energy_above_that_mixture_meV_per_atom": 57}, "notes_on_the_results": {"notes": ["No moments survive from a start with parallel spins."]}, "run_times": {"relaxation_and_ground_state": ["The learned potential PET-MAD, first guess at the structure, which DFT may not use (14 atoms): 14 s on 4 vCPUs (AMD EPYC).", "r²SCAN single point, 2 runs (14 atoms): 23 s (120 k-points, light settings) and 27 s (36 k-points, spin-polarised) on 4 vCPUs (AMD EPYC).", "r²SCAN single point, 2 runs (14 atoms): 14 s (120 k-points, spin-polarised, light settings) and 16 s (288 k-points) on 16 vCPUs (AMD EPYC).", "r²SCAN relaxation, 2 runs (14 atoms, 5 steps): 19 s (135 k-points) and 36 s (288 k-points) on 16 vCPUs (AMD EPYC).", "r²SCAN single point with band energies (14 atoms, 160 k-points, bands at 218 k-points): 20 s on 16 vCPUs (AMD EPYC).", "Together these used 32 vCPU-minutes."]}}